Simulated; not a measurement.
{"material": "amorphous Tm₂O₃ on monolayer WSe₂", "family": "amorphous insulators on monolayer channels", "design": {"channel": "WSe2", "host": "Tm", "guest": null, "share": 0.4, "nitrogen": 0}, "what": "one periodic stack of amorphous Tm₂O₃ and monolayer WSe₂, with two interfaces", "formula": "Tm46W12H8O73Se24", "method": "A stack is periodic, with one perfect trigonal prismatic sheet of 12 formula units between the two faces of a film of the insulator. The film was melted and quenched alone by the learned potential PET-MAD, with every mass set to 25 u, and four hydrogens on each face, which extra anions balance (two H₂O in an oxide). Restraints kept it within 21 Å, the anions apart, and each hydrogen on an anion near its face. That potential, with D3's dispersion, laid the sheet on the film and set the stack's height. Then r²SCAN+rVV10 relaxed its atoms for up to about eight steps at Γ, and r²SCAN at one other k-point lined up the sheet and the film's middle by the potentials at their atoms. The insulator's edges are medians over 6 cells of the glass alone, which PET-MAD quenched and r²SCAN relaxed. They are from PBE0 with 1/ε∞ of exact exchange, in one snapshot of PET-MAD's zero-point and 300 K vibrations. The sheet is cut from the 2H crystal, as r²SCAN+rVV10 relaxes that. Its edges are the free sheet's in HSE06, each moved as spin–orbit coupling moves r²SCAN's. The code is our DFT code, but for the crystal, the spin–orbit shifts and the glass's ε∞, which are VASP's.", "check_against_measurements": {"summary": "This method failed its check, against 20 barriers for holes by photoemission on MoS₂ and WS₂ of one or more layers. A change of insulator was 1.31 eV off (root mean square), where 0.5 was allowed and predicting no change gives 1.28. The values were 1.0 eV off, and the worst, one each of TiO₂ and ZnO, 2.5 eV. Three changes of channel on silica were 0.95 eV off, against 0.57. Six conduction edges by internal photoemission were from 0.4 eV too low to 1.4 eV too high. These figures are from before hydrogen was tethered to the anions in the melt. The channel's gap, which the barrier for electrons subtracts, is unchecked, as are the density, the permittivity and the bonds.", "properties": {}}, "known_limit": "Where our DFT code holds a lanthanide's 4f shell in the core, it uses pslibrary's PAW files with an added f projector. That projector was set by agreement with VASP, so a repeat in VASP isn't wholly independent.", "caveats": ["The barriers rest on the dipoles of the film's faces, which the potential and the assumed amount of hydrogen set, and the standard errors leave that out. The potential feels no long-range field, and nothing keeps a film unpolarised. So a stack's barriers are for the film's middle, between faces whose own can differ by 2 eV. An insulator that is grown on a sheet may meet it quite differently, and its screening of the sheet's gap isn't included.", "A stack has a gap if r²SCAN gives it over 0.3 eV at its one k-point. The others are averaged in, and the mean is unsound if they are the majority.", "The learned potential treated Tm as Lu. DFT has Tm with its 4f shell in the core, so the edges leave out any 4f levels.", "By our own rule, a cell is partly crystallised if its cations' strongest Bragg peak is over half a perfect crystal's. Glassy ones have 0.15 to 0.4 of it, and some lie between.", "The hybrid's gaps of these glasses can miss those of real films by about 2 eV either way. Silica's is 9.9 eV against a measured 8.9 (Afanas'ev and Stesmans, 2000).", "The quick quench leaves defects in some films, such as molecules of water, or silicon with under four anions."], "this_stack": {"electron_barrier_ev": 2.89, "hole_barrier_ev": 1.003, "r2scan_gap_at_one_k_point_ev": 1.732}, "mean_of_all_stacks": {"electron_barrier_ev": 2.587, "hole_barrier_ev": 1.307, "percent_with_a_gap": 100.0}, "partly_crystallised": false, "strongest_bragg_peak_of_the_cations": 0.294, "closest_pair_across_without_hydrogen": {"atoms": "Se–O", "angstrom": 3.06}, "hydrogens_on_no_anion": 0, "oxygens_with_two_or_more_hydrogens": 0, "quench_ps": 14.7, "structure_from_learned_potential": {"lattice_angstrom": [[11.424, 0.0, 0.0], [-5.712, 9.894, 0.0], [0.0, 0.0, 24.069]], "sites_fractional": [["W", 0.172, 0.663, 0.0573], ["Se", 0.8395, 0.3302, 0.988], ["Se", 0.8391, 0.3314, 0.1262], ["W", 0.3377, 0.9971, 0.0566], ["Se", 0.0055, 0.6645, 0.9892], ["Se", 0.0052, 0.664, 0.1262], ["W", 0.1724, 0.1634, 0.0563], ["Se", 0.8391, 0.8309, 0.9885], ["Se", 0.8381, 0.8305, 0.1256], ["W", 0.3383, 0.4973, 0.0568], ["Se", 0.006, 0.1643, 0.9877], ["Se", 0.007, 0.1651, 0.1257], ["W", 0.5053, 0.8301, 0.0579], ["Se", 0.1719, 0.4972, 0.9875], ["Se", 0.1723, 0.4973, 0.1264], ["W", 0.5052, 0.3305, 0.0557], ["Se", 0.1716, 0.9969, 0.9871], ["Se", 0.1726, 0.9979, 0.1261], ["W", 0.6714, 0.6639, 0.0566], ["Se", 0.3386, 0.3312, 0.9869], ["Se", 0.3388, 0.3299, 0.1248], ["W", 0.8404, 0.9984, 0.0575], ["Se", 0.505, 0.6645, 0.9878], ["Se", 0.5052, 0.6629, 0.1264], ["W", 0.6724, 0.1651, 0.0573], ["Se", 0.3382, 0.8292, 0.9884], ["Se", 0.3382, 0.8312, 0.1261], ["W", 0.8393, 0.4971, 0.0565], ["Se", 0.5049, 0.1625, 0.9874], ["Se", 0.5049, 0.1646, 0.1255], ["W", 0.0066, 0.8321, 0.0572], ["Se", 0.6723, 0.4986, 0.9875], ["Se", 0.6733, 0.4967, 0.1241], ["W", 0.0064, 0.3315, 0.057], ["Se", 0.6737, 0.9974, 0.9905], ["Se", 0.6726, 0.9988, 0.1266], ["Tm", 0.0461, 0.7824, 0.7821], ["Tm", 0.9257, 0.6987, 0.4728], ["O", 0.6788, 0.8625, 0.3729], ["Tm", 0.8042, 0.7177, 0.7038], ["Tm", 0.0202, 0.1084, 0.8176], ["O", 0.8589, 0.0998, 0.5815], ["O", 0.3366, 0.2055, 0.3063], ["O", 0.4476, 0.0072, 0.5731], ["O", 0.1504, 0.4895, 0.616], ["O", 0.8561, 0.0597, 0.7577], ["Tm", 0.5555, 0.3883, 0.471], ["Tm", 0.4551, 0.6653, 0.7194], ["O", 0.6582, 0.0119, 0.472], ["O", 0.129, 0.9563, 0.3436], ["O", 0.204, 0.2371, 0.6053], ["Tm", 0.8343, 0.9477, 0.4431], ["O", 0.2836, 0.5824, 0.8505], ["O", 0.9756, 0.2252, 0.6773], ["O", 0.0776, 0.977, 0.7782], ["O", 0.1777, 0.7028, 0.7674], ["Tm", 0.6577, 0.6675, 0.3899], ["Tm", 0.659, 0.0751, 0.5637], ["O", 0.873, 0.8126, 0.2536], ["O", 0.2979, 0.8154, 0.3263], ["Tm", 0.3276, 0.4834, 0.3794], ["Tm", 0.0065, 0.786, 0.6023], ["O", 0.5702, 0.0235, 0.3405], ["O", 0.6606, 0.1176, 0.7792], ["O", 0.8975, 0.8323, 0.5278], ["O", 0.0441, 0.3086, 0.8035], ["O", 0.3614, 0.9888, 0.8042], ["Tm", 0.7517, 0.4476, 0.6278], ["O", 0.6183, 0.2491, 0.4891], ["Tm", 0.0259, 0.0625, 0.5705], ["O", 0.6691, 0.3495, 0.8754], ["Tm", 0.128, 0.1358, 0.3306], ["O", 0.2727, 0.28, 0.7316], ["Tm", 0.4849, 0.808, 0.327], ["Tm", 0.1899, 0.3581, 0.6747], ["O", 0.1682, 0.9904, 0.5522], ["Tm", 0.2286, 0.1056, 0.4664], ["Tm", 0.3539, 0.1148, 0.6007], ["Tm", 0.6824, 0.9443, 0.8046], ["O", 0.489, 0.5276, 0.7717], ["Tm", 0.0911, 0.5169, 0.8141], ["O", 0.9789, 0.1057, 0.265], ["O", 0.8383, 0.9786, 0.8664], ["O", 0.7236, 0.6047, 0.3186], ["O", 0.9095, 0.4255, 0.6717], ["O", 0.9869, 0.6077, 0.343], ["Tm", 0.4843, 0.3867, 0.7083], ["O", 0.7827, 0.6487, 0.6189], ["O", 0.5888, 0.8439, 0.5684], ["Tm", 0.6481, 0.6844, 0.2534], ["O", 0.4172, 0.5078, 0.6556], ["O", 0.8349, 0.2846, 0.4182], ["O", 0.6375, 0.864, 0.2616], ["Tm", 0.1288, 0.5914, 0.5355], ["O", 0.8368, 0.6852, 0.791], ["O", 0.3517, 0.0669, 0.6874], ["Tm", 0.4748, 0.9824, 0.7155], ["Tm", 0.6967, 0.7305, 0.5611], ["O", 0.8792, 0.797, 0.4052], ["O", 0.1062, 0.7101, 0.8617], ["O", 0.4837, 0.8273, 0.7759], ["Tm", 0.3988, 0.4071, 0.5786], ["O", 0.1699, 0.7388, 0.6007], ["Tm", 0.2862, 0.1169, 0.7698], ["O", 0.3862, 0.6864, 0.4048], ["O", 0.3667, 0.7771, 0.6784], ["O", 0.5463, 0.4648, 0.234], ["O", 0.9305, 0.0975, 0.3756], ["O", 0.4788, 0.6037, 0.3164], ["O", 0.646, 0.051, 0.6605], ["O", 0.2102, 0.2636, 0.4037], ["Tm", 0.8367, 0.4001, 0.3502], ["O", 0.028, 0.101, 0.4818], ["Tm", 0.2908, 0.4119, 0.8077], ["O", 0.3365, 0.6791, 0.5237], ["O", 0.5147, 0.2771, 0.7804], ["O", 0.9278, 0.9168, 0.6396], ["Tm", 0.9505, 0.317, 0.6044], ["O", 0.231, 0.2153, 0.8393], ["Tm", 0.3458, 0.0224, 0.3366], ["O", 0.009, 0.7348, 0.6919], ["Tm", 0.722, 0.473, 0.7975], ["O", 0.2215, 0.5094, 0.7363], ["O", 0.542, 0.9581, 0.8732], ["O", 0.7647, 0.2939, 0.5767], ["Tm", 0.5249, 0.3861, 0.3184], ["O", 0.8438, 0.2628, 0.2903], ["O", 0.0118, 0.3767, 0.5112], ["Tm", 0.8267, 0.386, 0.4949], ["O", 0.1042, 0.6903, 0.4607], ["Tm", 0.5462, 0.1512, 0.8378], ["Tm", 0.9476, 0.7643, 0.3275], ["O", 0.7704, 0.5132, 0.4446], ["Tm", 0.388, 0.8087, 0.594], ["O", 0.3684, 0.2574, 0.5147], ["O", 0.8824, 0.4347, 0.7912], ["O", 0.6998, 0.4944, 0.7093], ["O", 0.1271, 0.4539, 0.3814], ["O", 0.574, 0.5283, 0.5327], ["Tm", 0.0246, 0.2727, 0.4335], ["Tm", 0.8691, 0.265, 0.7445], ["O", 0.6252, 0.2974, 0.3554], ["Tm", 0.7724, 0.0417, 0.3112], ["O", 0.6611, 0.75, 0.4722], ["Tm", 0.1333, 0.6272, 0.6811], ["O", 0.3772, 0.0714, 0.4201], ["O", 0.5106, 0.3275, 0.6225], ["Tm", 0.8087, 0.0054, 0.6698], ["O", 0.9197, 0.5751, 0.5487], ["Tm", 0.5107, 0.7996, 0.4757], ["Tm", 0.1734, 0.6613, 0.3842], ["Tm", 0.6021, 0.1334, 0.4184], ["O", 0.4972, 0.4584, 0.4003], ["Tm", 0.3351, 0.7919, 0.836], ["O", 0.674, 0.8031, 0.7083], ["H", 0.4742, 0.4121, 0.2083], ["H", 0.9132, 0.9055, 0.2416], ["H", 0.9941, 0.1263, 0.2259], ["H", 0.9254, 0.2902, 0.2695], ["H", 0.7393, 0.3693, 0.902], ["H", 0.8329, 0.9357, 0.9014], ["H", 0.5688, 0.9562, 0.9111], ["H", 0.0751, 0.7095, 0.899]]}, "structure_after_r2scan": {"lattice_angstrom": [[11.424, 0.0, 0.0], [-5.712, 9.894, 0.0], [0.0, 0.0, 24.069]], "sites_fractional": [["W", 0.1952, 0.6554, 0.0579], ["Se", 0.8618, 0.3236, 0.9879], ["Se", 0.8616, 0.3226, 0.1267], ["W", 0.3602, 0.989, 0.0572], ["Se", 0.0272, 0.6552, 0.9899], ["Se", 0.0276, 0.6562, 0.1272], ["W", 0.195, 0.1556, 0.0559], ["Se", 0.8615, 0.8221, 0.988], ["Se", 0.8615, 0.8238, 0.1263], ["W", 0.3606, 0.4896, 0.0569], ["Se", 0.0283, 0.157, 0.9869], ["Se", 0.0293, 0.1569, 0.1254], ["W", 0.5281, 0.8246, 0.0576], ["Se", 0.1949, 0.4902, 0.9873], ["Se", 0.1948, 0.4889, 0.1271], ["W", 0.5288, 0.3242, 0.0566], ["Se", 0.1944, 0.9886, 0.9869], ["Se", 0.1948, 0.9905, 0.1267], ["W", 0.695, 0.6558, 0.0575], ["Se", 0.3619, 0.324, 0.9866], ["Se", 0.36, 0.3213, 0.125], ["W", 0.8617, 0.9899, 0.057], ["Se", 0.5286, 0.6574, 0.988], ["Se", 0.5281, 0.6578, 0.1265], ["W", 0.6946, 0.1566, 0.0573], ["Se", 0.3597, 0.8217, 0.988], ["Se", 0.3613, 0.8237, 0.1272], ["W", 0.8596, 0.4889, 0.0576], ["Se", 0.5269, 0.1555, 0.9877], ["Se", 0.5276, 0.1568, 0.1264], ["W", 0.0287, 0.824, 0.0576], ["Se", 0.6948, 0.4912, 0.9875], ["Se", 0.6947, 0.4889, 0.127], ["W", 0.0291, 0.3241, 0.0569], ["Se", 0.696, 0.9906, 0.989], ["Se", 0.6957, 0.9911, 0.1271], ["Tm", 0.0423, 0.7795, 0.7803], ["Tm", 0.9121, 0.6971, 0.4668], ["O", 0.6723, 0.8763, 0.3688], ["Tm", 0.7971, 0.7123, 0.7021], ["Tm", 0.0168, 0.1073, 0.8184], ["O", 0.8561, 0.0968, 0.5802], ["O", 0.3182, 0.2067, 0.3015], ["O", 0.4393, 0.9997, 0.5775], ["O", 0.1492, 0.4853, 0.6126], ["O", 0.8594, 0.0607, 0.7571], ["Tm", 0.528, 0.3681, 0.4619], ["Tm", 0.4485, 0.6588, 0.7174], ["O", 0.6678, 0.0217, 0.473], ["O", 0.129, 0.9692, 0.3544], ["O", 0.2038, 0.2244, 0.6078], ["Tm", 0.835, 0.9594, 0.4431], ["O", 0.276, 0.5787, 0.8526], ["O", 0.9727, 0.2228, 0.6762], ["O", 0.0785, 0.9762, 0.7825], ["O", 0.1782, 0.7041, 0.7655], ["Tm", 0.6476, 0.6798, 0.3873], ["Tm", 0.6529, 0.0728, 0.5659], ["O", 0.8695, 0.8287, 0.2562], ["O", 0.2875, 0.8333, 0.319], ["Tm", 0.3185, 0.5226, 0.3821], ["Tm", 0.9969, 0.7749, 0.5985], ["O", 0.5639, 0.0421, 0.3346], ["O", 0.6569, 0.106, 0.7761], ["O", 0.8892, 0.8294, 0.5247], ["O", 0.0411, 0.3071, 0.8036], ["O", 0.3633, 0.9895, 0.8104], ["Tm", 0.7416, 0.4402, 0.629], ["O", 0.6016, 0.2395, 0.4893], ["Tm", 0.0228, 0.0591, 0.5679], ["O", 0.681, 0.3439, 0.8794], ["Tm", 0.1117, 0.1413, 0.3307], ["O", 0.2675, 0.2761, 0.7353], ["Tm", 0.4782, 0.8284, 0.3199], ["Tm", 0.1871, 0.3522, 0.6744], ["O", 0.1585, 0.9735, 0.561], ["Tm", 0.2118, 0.0364, 0.4747], ["Tm", 0.3451, 0.1073, 0.607], ["Tm", 0.6804, 0.9254, 0.7975], ["O", 0.4844, 0.5246, 0.7707], ["Tm", 0.088, 0.5156, 0.8112], ["O", 0.9601, 0.1064, 0.2642], ["O", 0.8309, 0.9675, 0.8649], ["O", 0.718, 0.5991, 0.3196], ["O", 0.9082, 0.4257, 0.6712], ["O", 0.9797, 0.6316, 0.3645], ["Tm", 0.4775, 0.3767, 0.7087], ["O", 0.7692, 0.6386, 0.617], ["O", 0.5816, 0.8388, 0.5671], ["Tm", 0.646, 0.6974, 0.255], ["O", 0.4133, 0.4988, 0.6539], ["O", 0.8207, 0.2988, 0.4147], ["O", 0.6371, 0.8799, 0.2571], ["Tm", 0.1208, 0.589, 0.5284], ["O", 0.8319, 0.6832, 0.7902], ["O", 0.3579, 0.0754, 0.694], ["Tm", 0.4748, 0.9777, 0.7144], ["Tm", 0.685, 0.7195, 0.5569], ["O", 0.8672, 0.8058, 0.4026], ["O", 0.1005, 0.7064, 0.8603], ["O", 0.4737, 0.8202, 0.7741], ["Tm", 0.393, 0.3933, 0.5757], ["O", 0.1587, 0.7247, 0.5986], ["Tm", 0.288, 0.1178, 0.7772], ["O", 0.3921, 0.7353, 0.4], ["O", 0.3621, 0.772, 0.6765], ["O", 0.5388, 0.4787, 0.2326], ["O", 0.9177, 0.1089, 0.3762], ["O", 0.4743, 0.6209, 0.3148], ["O", 0.6481, 0.0512, 0.6607], ["O", 0.1822, 0.3161, 0.3768], ["Tm", 0.7959, 0.4323, 0.3589], ["O", 0.0432, 0.0922, 0.4761], ["Tm", 0.2878, 0.4107, 0.8087], ["O", 0.329, 0.679, 0.5166], ["O", 0.515, 0.2766, 0.7858], ["O", 0.9178, 0.9077, 0.6368], ["Tm", 0.9463, 0.3164, 0.6033], ["O", 0.2275, 0.2171, 0.8442], ["Tm", 0.3503, 0.042, 0.3348], ["O", 0.0006, 0.7296, 0.6902], ["Tm", 0.7169, 0.4702, 0.7989], ["O", 0.2191, 0.5067, 0.7357], ["O", 0.5477, 0.9482, 0.8719], ["O", 0.7554, 0.2902, 0.5782], ["Tm", 0.4906, 0.3953, 0.3192], ["O", 0.8232, 0.2907, 0.2981], ["O", 0.9928, 0.3693, 0.5116], ["Tm", 0.8078, 0.3811, 0.4962], ["O", 0.1225, 0.7676, 0.4701], ["Tm", 0.556, 0.1458, 0.8381], ["Tm", 0.952, 0.7829, 0.3294], ["O", 0.7522, 0.5035, 0.4402], ["Tm", 0.3772, 0.7968, 0.5917], ["O", 0.3481, 0.23, 0.5103], ["O", 0.8753, 0.4278, 0.7922], ["O", 0.6938, 0.4875, 0.7106], ["O", 0.1361, 0.5159, 0.4144], ["O", 0.5622, 0.5147, 0.526], ["Tm", 0.0144, 0.2971, 0.429], ["Tm", 0.8643, 0.26, 0.7436], ["O", 0.574, 0.2976, 0.3665], ["Tm", 0.7664, 0.0632, 0.3114], ["O", 0.6542, 0.7536, 0.4695], ["Tm", 0.1267, 0.6209, 0.679], ["O", 0.3707, 0.0384, 0.4213], ["O", 0.5062, 0.3208, 0.6222], ["Tm", 0.811, 0.0049, 0.6686], ["O", 0.9134, 0.5761, 0.5415], ["Tm", 0.5109, 0.8124, 0.4746], ["Tm", 0.1872, 0.7202, 0.395], ["Tm", 0.5973, 0.1298, 0.4191], ["O", 0.4731, 0.475, 0.4012], ["Tm", 0.3338, 0.7906, 0.836], ["O", 0.6739, 0.8084, 0.7151], ["H", 0.4611, 0.4247, 0.2095], ["H", 0.8993, 0.9239, 0.2493], ["H", 0.9779, 0.1294, 0.2254], ["H", 0.896, 0.3328, 0.2716], ["H", 0.7699, 0.366, 0.8917], ["H", 0.8256, 0.9094, 0.8948], ["H", 0.5888, 0.9474, 0.9068], ["H", 0.064, 0.7032, 0.8966]]}, "definitions": "The barrier for holes is the channel's valence edge less the insulator's, and that for electrons is the insulator's conduction edge less the channel's. By our own rule, the glass's valence edge passes over one filled level for every 20 anions, which in oxides usually puts it 0.2 to 0.7 eV under the highest, and with nitrogen can put it further. Its conduction edge passes over up to as many empty levels that are spread over fewer than ten atoms.", "run_times": ["r²SCAN and HSE06 on the channel in our DFT code, 2 runs (3 to 12 atoms): 24 to 45 s each on 16 vCPUs (AMD EPYC, Intel Xeon).", "melt, quench and vibrations of the glass with PET-MAD, 6 runs (100 atoms): 1,040 to 2,305 s each on 4 vCPUs (AMD EPYC, Intel Xeon).", "r²SCAN relaxation of the glass in our DFT code, 6 runs (100 atoms): 101 to 878 s each on 16 vCPUs (AMD EPYC, Intel Xeon).", "levels of the glass in our DFT code, once with HSE06 and twice with dielectric-dependent PBE0, 6 runs (100 atoms): 205 to 472 s each on 16 vCPUs (AMD EPYC, Intel Xeon).", "melt and quench of the film with PET-MAD, 16 runs (127 atoms): 1,389 to 2,762 s each on 4 vCPUs (AMD EPYC).", "relaxation of the sheet on the film with PET-MAD and D3, 16 runs (163 atoms): 374 to 580 s each on 4 vCPUs (AMD EPYC, Intel Xeon).", "r²SCAN+rVV10 relaxation of the stack in our DFT code, 16 runs (163 atoms): 100 to 180 s each on 16 vCPUs (AMD EPYC)."]}